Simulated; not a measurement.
{"formula": "AgIr(SO4)2", "space_group": "C2/m", "property": "point defect", "of": {"defect": "C on O's site", "site": ["O", "8j", 0.0209, 0.2643, 0.2932]}, "method": {"name": "DD-RSH-CAM supercell at one k-point, with the atoms held where r²SCAN left them after a search in PBEsol, and corrected for its size", "program": "VASP 6.6.1, with our DFT code for the band gap and the permittivities, and pydefect 0.10.1 for the correction", "known_error": "Four deep acceptors' levels were 0.4 to 1.2 eV deeper than measured."}, "notes": ["Only the nearest neighbours are listed, so longer bonds may be left out.", "The remaining notes are on the crystal's structure and ground state.", "r²SCAN puts Cu's and Ag's filled d levels too high, so such a compound's gap is typically 0.8 to 1.5 eV too narrow, and can close."], "caution": "Some of these results are doubtful; see the notes after them.", "values": {"host_band_gap_eV": 5.88, "stable_charges": [1, 0, -1, -2], "transition_levels": [{"charges": "+1/0", "above_valence_band_eV": 1.49, "below_conduction_band_eV": 4.39}, {"charges": "0/-1", "above_valence_band_eV": 3.39, "below_conduction_band_eV": 2.49}, {"charges": "-1/-2", "above_valence_band_eV": 5.63, "below_conduction_band_eV": 0.25}]}, "structure": {"cell": {"a": 7.971, "b": 5.164, "c": 7.334, "beta": 93.21}, "sites": [["Ag", "2a", 0, 0, 0], ["Ir", "2c", 0, 0, 0.5], ["S", "4i", 0.3666, 0, 0.7143], ["O", "4i", 0.2544, 0, 0.5464], ["O", "4i", 0.2884, 0, 0.8865], ["O", "8j", 0.0209, 0.2643, 0.2932]], "relaxed_in": "r²SCAN", "starting_structure": "a calculated one, made by putting other elements into a structure from the Materials Project or the Crystallography Open Database and relaxing it with the learned potential PET-OMat"}, "ground_state": {"method": "r²SCAN", "program": "our DFT code", "energy_above_hull_meV_per_atom": 0, "magnetic_order": "none"}, "notes_on_the_results": {"notes": ["Charges from +2 to −2 were calculated, in a supercell of 96 atoms whose images lie 10.5 Å apart. There, at one mean-value k-point, away from Γ, VASP relaxed 16 defect structures with PBEsol, and then, with r²SCAN, the best at each charge that the defect held. A relaxation stops, often at its first step in the second functional, once it is predicted to gain under 4 meV more in the first or 8 meV in the second, and that gain is counted. One that runs out of steps may have up to 50 meV left. The size correction (after Kumagai and Oba) uses a static permittivity of 5.0 to 9.9 by axis. Of three sites it is on the one that is lowest at a charge of −2, by 0.83 and 1.61 eV in PBEsol. Its other charges were started only there, and on another site its levels may differ.", "VASP then ran DD-RSH-CAM on five of the defect's structures and on the perfect cell, with the atoms held. Those are the states that were stable in r²SCAN or might become so, and the hybrid hasn't tested any other charge. The valence-band top is the perfect cell's highest level, moved by r²SCAN's step from its k-point to the true top, and the gap of 5.9 eV is DD-RSH-CAM's by our DFT code. These values leave out spin–orbit coupling, which hardly changes the ground state's gap. DD-RSH-CAM's share of exact exchange falls from 100% at short range to 28% at long range, which is the inverse of the crystal's electronic permittivity, and is half way between at 0.3 Å. Where a band edge is made of d levels whose shell isn't full, DD-RSH-CAM's gap can be far too wide: by 1 to 3 eV in the monoxides from MnO to NiO (Liu et al., 2020, J. Phys.: Condens. Matter 32, 015502). In our tests it is 0.7 eV too wide in TiO₂, whose shell is empty, and in LiCoO₂, whose cobalt has no moment, it is 6.5 eV where HSE06 gives 4.2.", "As the Fermi level rises through the gap, the defect's charge goes from +1 to 0, then −1, then −2. (+1/0) lies 1.49 eV above the valence-band top and 4.39 eV below the conduction-band bottom. (0/−1) lies 3.39 eV above the valence-band top and 2.49 eV below the conduction-band bottom. (−1/−2) lies 5.63 eV above the valence-band top and 0.25 eV below the conduction-band bottom.", "Counting from the valence-band top, the study from r²SCAN's energies, in HSE06's gap of 3.6 eV, has (+1/0) at 0.77 eV; (0/−1) at 2.26 eV. That puts (+1/0) 2.85 eV and (0/−1) 1.36 eV below HSE06's conduction-band bottom.", "At a charge of −2, it has 1 S at 1.60 Å, 1 Ir at 2.00 Å and 1 Ag at 2.09 Å, where O had 1 S at 1.51 Å and 1 Ir at 2.05 Å, and lies 0.5 Å off the site. At a charge of −1, with one unpaired electron and 67% of the atoms' spin on one C, it has 1 S at 1.68 Å, 1 Ir at 1.97 Å and 1 Ag at 2.11 Å, where O had 1 S at 1.51 Å and 1 Ir at 2.05 Å, and lies 0.4 Å off the site. At a charge of 0, it has 1 S at 1.79 Å, 1 Ir at 1.86 Å and 1 Ag at 2.08 Å, where O had 1 S at 1.51 Å and 1 Ir at 2.05 Å, and lies 0.4 Å off the site. At a charge of +1, with one unpaired electron and 68% of the atoms' spin on one Ag and one C, it has 1 S at 1.78 Å, 1 Ir at 1.84 Å and 1 Ag at 2.14 Å, where O had 1 S at 1.51 Å and 1 Ir at 2.05 Å, and lies 0.3 Å off the site.", "At a charge of +1, DD-RSH-CAM leaves a force of 2.5 eV/Å, net of any in the perfect cell, on an atom, so that state might gain up to some tenths of an eV by relaxing.", "That near the conduction-band bottom, and at so high a charge, (−1/−2) may not lie in the gap at all, given the error of the correction for the cell's size. Not every starting structure settled in the search for a distortion that traps a hole at a charge of −2, so a lower state at a charge of −1 may have been missed.", "In the study in r²SCAN, the last electron at a charge of −2 is bound hardly more deeply, if at all, than one that traps itself in the perfect crystal, which gains 0.82 eV with its self-interaction avoided. So it may belong or pass to the host, and that charge may not be stable."]}, "run_times": {"this_property": ["Our DFT code, r²SCAN DFPT permittivity and Born charges with their ground state (12 atoms, 96 k-points, further k-points of its own for the field's response): 25 s on 16 vCPUs (AMD EPYC).", "Our DFT code, RPA@r²SCAN dielectric matrix at one q-point with its ground state (12 atoms, 4 k-points, 629 empty bands, 150 eV screening cutoff): 10 s on 16 vCPUs (Intel Xeon).", "Our DFT code, DD-RSH-CAM single point (12 atoms, 64 k-points): 1.7 min on 16 vCPUs (Intel Xeon).", "Our DFT code, DD-RSH-CAM's screened stand-in single point with band energies (12 atoms, 64 k-points, bands at 3 k-points): 88 s on 16 vCPUs (Intel Xeon).", "Our DFT code, r²SCAN single point (12 atoms, 64 k-points): 7 s on 4 vCPUs (Intel Xeon 6975P-C).", "Our DFT code, HSE06 single point with band energies (12 atoms, 64 k-points, bands at 3 k-points): 55 s on 16 vCPUs (Intel Xeon).", "Our DFT code, r²SCAN single point with band energies (12 atoms, 147 k-points, bands at 4 k-points): 7 s on 4 vCPUs (AMD EPYC 9R45).", "Our DFT code, r²SCAN DFPT Γ-point phonons, permittivity and Born charges with their ground state (12 atoms, 96 k-points, further k-points of its own for the field's response): 40 s on 16 vCPUs (AMD EPYC).", "pydefect, finite-size charge corrections, 28 runs: 2 to 4 s each on 4 vCPUs, summing to 67 s.", "Its runs, timed or not, include those on the perfect crystal, and the semilocal search for the defect's structures."]}}